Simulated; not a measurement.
{"formula": "Ba7Bi3O2", "space_group": "I4/mmm", "property": "plasma frequency and Fermi velocity", "method": {"name": "r²SCAN+rVV10", "program": "The DFT code and BoltzTraP2 26.3.1", "known_error": "In our tests on 28 metals, its plasma frequencies missed the measured ones by 13% in the median and were mostly too high, most of all in the magnets Fe and FeSn, at 1.7 and 2.6 times the measured."}, "notes": ["BoltzTraP2 interpolated the bands from 335 irreducible k-points. The sums over the Fermi surface are at 300 K, without spin–orbit coupling. The plasma frequency is Drude's, unscreened. All electrons are taken to have one mean free path λ, which isn't calculated. Correlations that make electrons heavier are left out."], "structure": {"cell": {"a": 5.355, "c": 29.121}, "sites": [["Ba", "2a", 0, 0, 0], ["Ba", "4e", 0, 0, 0.1997], ["Ba", "8g", 0, 0.5, 0.095], ["Bi", "2b", 0, 0, 0.5], ["Bi", "4e", 0, 0, 0.3209], ["O", "4e", 0, 0, 0.0936]], "relaxed_in": "r²SCAN+rVV10", "starting_structure": "a calculated one from the Alexandria database"}, "values": {"plasma_frequency_eV": 1.78, "rms_fermi_velocity_1e5_m_per_s": 3.26, "resistivity_times_mean_free_path_1e-16_ohm_m2": 52.5, "lowest_plasma_frequency_eV": 1.14, "highest_plasma_frequency_eV": 2.03, "resistivity_times_mean_free_path_along_best_axis_1e-16_ohm_m2": 40.6, "resistivity_times_mean_free_path_along_worst_axis_1e-16_ohm_m2": 127}, "ground_state": {"method": "r²SCAN+rVV10", "program": "dft", "energy_above_hull_meV_per_atom": 17, "magnetic_order": "none"}, "notes_on_the_results": {"notes": ["The plasma frequency is 2.03 eV in the ab plane and 1.14 along c, with a root mean square of 1.78.", "The resistivity times λ is 40.6 × 10⁻¹⁶ Ω m² in the ab plane and 127 along c, with a harmonic mean of 52.5."]}, "run_times": {"this_property": ["r²SCAN+rVV10 single point with band energies, 7 runs (12 atoms, 128 k-points): from 10 s (bands at 30 k-points) to 59 s (bands at 320 k-points) on 16 vCPUs, summing to 3.4 min.", "BoltzTraP2, band interpolation and Boltzmann transport, 4 runs (12 atoms, 8 bands): from 2 s (30 irreducible k-points) to 4 s (335 irreducible k-points) on 4 vCPUs (Intel Xeon), summing to 12 s.", "Together these used 56 vCPU-minutes."]}}